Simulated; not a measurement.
{"formula": "GdRu3B2", "space_group": "P6/mmm", "property": "magnetic ground state among collinear orders", "method": {"name": "r²SCAN", "program": "dft", "known_error": "On compounds whose moments are Gd's in our tests, it told rightly whether a magnet has a net moment or is an antiferromagnet in 74 of 88, and gave a net moment to 14 of the 68 antiferromagnets. Its competing phases and elements may have used one too. Put on one zero, their energies agreed within 0.13 meV per atom in nine of ten, but about one magnetic run in fifty ended in another state."}, "notes": ["The moments are spins alone, and a site's is that within a sphere whose radius is about 0.4 of its atom's shortest bond.", "The polarisation is averaged over about 0.1 eV.", "r²SCAN can choose the wrong magnetic order in a metal."], "caution": "Some of these results are doubtful; see the notes after them.", "values": {"magnetic_order": "ferromagnetic", "kind_of_order_is_decided_in_this_method": true, "net_moment_μB_per_formula_unit": 6.5, "magnetisation_T": 0.96, "site_moments_μB": {"Gd": 7.12, "Ru": -0.24}, "spin_polarisation_at_fermi_level_percent": 18, "list_of_orders": [{"order": "parallel spins", "energy_meV_per_magnetic_atom": 0}, {"order": "spins opposed in half of the Gd–Gd pairs at 3.02 Å and none at 5.50 Å", "energy_meV_per_magnetic_atom": 13.7}, {"order": "spins opposed in none of the Gd–Gd pairs at 3.02 Å and 2/3 at 5.50 Å", "energy_meV_per_magnetic_atom": 37}, {"order": "spins opposed in all of the Gd–Gd pairs at 3.02 Å and none at 5.50 Å", "energy_meV_per_magnetic_atom": 38}]}, "structure": {"cell": {"a": 5.495, "c": 3.019}, "sites": [["Gd", "1a", 0, 0, 0], ["Ru", "3g", 0.5, 0, 0.5], ["B", "2c", "1/3", "2/3", 0]], "relaxed_in": "r²SCAN", "starting_structure": "a measured one from the Crystallography Open Database"}, "ground_state": {"method": "r²SCAN", "program": "dft", "energy_above_hull_meV_per_atom": 6}, "notes_on_the_results": {"notes": ["By their coarse meshes of k-points, the list's energies can be several meV off.", "This is the lowest state found from six collinear starts. The list's distances and energies, per Gd, are from rougher runs with fewer k-points, on the structure relaxed from parallel spins. With the two compared states relaxed and with the full k-points, the best other state of short period lies 35 meV per Gd higher. An order that turns over less often, as with two layers up and two down, lies closer to parallel spins, at +16.3 meV per Gd with the full k-points, but isn't counted as the best other state. The list leaves out further states, from +41 up."]}}